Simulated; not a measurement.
{"material": "Cu₃Au(111) on Pt₂Si(101) (ThH₂ structure)", "family": "metal films on silicides and a germanide", "design": {"metal": "Cu3Au(111)", "substrate": "Pt2Si(101)"}, "interface": "Cu₃Au(111) on Pt₂Si(101) (ThH₂ structure)", "metal_structure": "L1₂", "model": "A clean film on a clean face, at 0 K. It is strained to a common cell with at least six of its atoms to a layer, and never to a smaller one or a multiple of that, even where the two lattices match, so it usually meets the face at many different sites. The work of adhesion is the work to part them, or twice the metal's surface energy if that is less. The contact angle follows from it by the Young–Dupré equation.", "method": "r²SCAN+rVV10 with PAW at 450 eV, in the DFT code. The learned potential PET-MAD searched for the face's reconstruction and the film's placing, and DFT relaxed the lowest that it found, with the ceramic's lower half held and the film's outer layers rigid. There is no dipole correction. Each material's crystal and surface energy, and an insulator's band edges, were calculated once beforehand, and aren't among this design's timed runs.", "check_against_measurements": {"summary": "No measurement of wetting was found for these crystals, so the values are unchecked. On insulating oxides and halides, the same method's changes were 0.73 J/m² off, against 0.84 for predicting none.", "properties": {}}, "warnings": ["The film is perfectly ordered, and none of its elements is let gather at a face. Its contact angle is only formal."], "work_of_adhesion_J_per_m2": 2.59, "work_to_part_J_per_m2": 2.59, "work_to_part_before_sides_relax_J_per_m2": 2.86, "work_to_part_by_PET_MAD_J_per_m2": 2.11, "given_back_as_sides_relax_J_per_m2": {"film": 0.19, "ceramic": 0.07}, "contact_angle_degrees": 54, "metal_surface_energy_J_per_m2": 1.63, "ceramic_surface_energy_mean_of_both_faces_J_per_m2": 1.71, "first_layer_above_highest_ceramic_atom_angstrom": 2.04, "first_layer_to_nearest_ceramic_atom": {"Au–Pt": {"least_angstrom": 2.61, "mean_angstrom": 2.72, "film_atoms": 4, "film_atoms_near_the_least": 4, "near_means_within_angstrom": 0.35}, "Au–Si": {"least_angstrom": 2.91, "mean_angstrom": 3.12, "film_atoms": 4, "film_atoms_near_the_least": 3, "near_means_within_angstrom": 0.35}, "Cu–Pt": {"least_angstrom": 2.45, "mean_angstrom": 2.6, "film_atoms": 12, "film_atoms_near_the_least": 11, "near_means_within_angstrom": 0.35}, "Cu–Si": {"least_angstrom": 2.53, "mean_angstrom": 3.07, "film_atoms": 12, "film_atoms_near_the_least": 4, "near_means_within_angstrom": 0.35}}, "in_the_top_angstrom_of_a_cell_of_the_bare_face": "1 Pt and 1 Si", "area_angstrom2": 98.0, "film_principal_strains": [0.0347, -0.0095], "angle_as_laid_between_film_shortest_in_plane_bond_and_face_shortest_repeat_degrees": 19.9, "k_mesh": [3, 3, 1], "crystals": ["Pt₂Si is indexed in I4/mmm, with a = 3.935 Å, c = 5.933 Å, as DFT relaxed it. It started from the Crystallography Open Database's entry 1539010, which PET-MAD relaxed first.", "Cu₃Au is indexed in Pm-3m, with a = 3.716 Å, as DFT relaxed it. It started from the Crystallography Open Database's entry 9013496, which PET-MAD relaxed first."], "structure_relaxed_by_PET_MAD": {"cell_angstrom": [[-7.873, -6.887, 0.0], [2.424, -10.331, 0.0], [0.0, 0.0, 27.466]], "elements": ["Pt", "Pt", "Pt", "Pt", "Pt", "Pt", "Pt", "Si", "Si", "Si", "Si", "Si", "Si", "Si", "Pt", "Pt", "Pt", "Pt", "Pt", "Pt", "Pt", "Pt", "Pt", "Pt", "Pt", "Pt", "Pt", "Pt", "Si", "Si", "Si", "Si", "Si", "Si", "Si", "Pt", "Pt", "Pt", "Pt", "Pt", "Pt", "Pt", "Pt", "Pt", "Pt", "Pt", "Pt", "Pt", "Pt", "Si", "Si", "Si", "Si", "Si", "Si", "Si", "Pt", "Pt", "Pt", "Pt", "Pt", "Pt", "Pt", "Cu", "Cu", "Cu", "Cu", "Cu", "Cu", "Cu", "Cu", "Cu", "Cu", "Cu", "Cu", "Au", "Au", "Au", "Au", "Cu", "Cu", "Cu", "Cu", "Cu", "Cu", "Cu", "Cu", "Cu", "Cu", "Cu", "Cu", "Au", "Au", "Au", "Au", "Cu", "Cu", "Cu", "Cu", "Cu", "Cu", "Cu", "Cu", "Cu", "Cu", "Cu", "Cu", "Au", "Au", "Au", "Au", "Cu", "Cu", "Cu", "Cu", "Cu", "Cu", "Cu", "Cu", "Cu", "Cu", "Cu", "Cu", "Au", "Au", "Au", "Au"], "positions_angstrom": [[-4.211, -11.161, 5.5], [-2.308, -7.718, 5.5], [-6.375, -7.718, 5.5], [-0.405, -4.274, 5.5], [-4.472, -4.274, 5.5], [-0.144, -11.161, 5.5], [1.759, -7.718, 5.5], [-6.214, -12.301, 6.004], [-4.311, -8.858, 6.004], [-0.505, -1.97, 6.004], [-2.408, -5.414, 6.004], [-4.051, -15.745, 6.004], [-2.147, -12.301, 6.004], [-0.244, -8.858, 6.004], [-4.113, -13.462, 6.941], [-2.21, -10.019, 6.941], [-6.277, -10.019, 6.941], [-0.307, -6.575, 6.941], [-4.374, -6.575, 6.941], [-2.471, -3.131, 6.941], [1.857, -10.019, 6.941], [-6.147, -12.338, 8.523], [-4.243, -8.895, 8.523], [-0.437, -2.007, 8.523], [-2.34, -5.451, 8.523], [-3.983, -15.782, 8.523], [-2.08, -12.338, 8.523], [-0.176, -8.895, 8.523], [-4.067, -13.487, 9.353], [-2.164, -10.043, 9.353], [-6.231, -10.043, 9.353], [-0.26, -6.599, 9.353], [-4.328, -6.599, 9.353], [-2.424, -3.156, 9.353], [1.903, -10.043, 9.353], [-4.172, -11.184, 10.185], [-2.261, -7.75, 10.184], [-6.332, -7.739, 10.186], [-0.358, -4.298, 10.198], [-4.433, -4.292, 10.183], [-0.099, -11.184, 10.19], [1.814, -7.744, 10.178], [-4.068, -13.484, 11.785], [-2.167, -10.076, 11.788], [-6.213, -10.017, 11.796], [-0.211, -6.64, 11.769], [-4.318, -6.592, 11.768], [-2.446, -3.166, 11.787], [1.919, -10.037, 11.784], [-4.153, -11.163, 12.743], [-2.196, -7.801, 12.696], [-6.317, -7.745, 12.732], [-0.315, -4.299, 12.726], [-4.38, -4.319, 12.736], [-0.112, -11.226, 12.728], [-6.021, -14.644, 12.748], [-6.154, -12.289, 13.348], [-4.234, -8.829, 13.408], [-0.497, -2.006, 13.334], [-2.254, -5.513, 13.285], [-3.952, -15.788, 13.39], [-2.128, -12.364, 13.435], [-0.149, -8.942, 13.387], [-6.376, -11.023, 15.576], [-5.057, -16.203, 15.645], [-10.361, -14.44, 15.219], [-8.899, -19.584, 15.686], [-3.919, -11.855, 15.328], [-2.588, -17.033, 15.369], [-7.914, -15.147, 15.77], [-6.531, -20.483, 15.514], [-4.45, -9.459, 15.782], [-3.124, -14.356, 15.387], [-8.341, -12.689, 15.324], [-7.121, -17.813, 15.316], [-5.761, -13.718, 15.581], [-4.492, -18.766, 15.56], [-9.743, -17.047, 15.462], [-8.556, -22.17, 15.7], [-7.255, -13.822, 17.74], [-6.128, -19.01, 17.606], [-3.31, -10.421, 17.721], [-2.212, -15.56, 17.702], [-4.728, -14.698, 17.722], [-5.967, -9.527, 17.748], [-8.67, -18.112, 17.687], [-9.764, -13.092, 17.573], [-5.304, -12.096, 17.632], [-4.106, -17.336, 17.72], [-9.32, -15.618, 17.711], [-8.051, -20.747, 17.761], [-6.683, -16.449, 17.661], [-7.92, -11.274, 17.672], [-2.775, -12.978, 17.623], [-3.95, -7.764, 17.631], [-4.275, -13.233, 19.82], [-3.063, -18.398, 19.82], [-8.212, -16.677, 19.82], [-7.0, -21.842, 19.82], [-6.85, -12.372, 19.82], [-5.637, -17.538, 19.82], [-10.786, -15.816, 19.82], [-9.574, -20.981, 19.82], [-6.244, -14.955, 19.82], [-5.031, -20.12, 19.82], [-10.18, -18.399, 19.82], [-8.968, -23.564, 19.82], [-4.881, -10.65, 19.82], [-3.669, -15.816, 19.82], [-8.818, -14.094, 19.82], [-7.606, -19.259, 19.82], [-6.395, -10.937, 21.966], [-5.183, -16.103, 21.966], [-10.332, -14.381, 21.966], [-9.12, -19.546, 21.966], [-3.821, -11.798, 21.966], [-2.609, -16.964, 21.966], [-7.758, -15.242, 21.966], [-6.546, -20.407, 21.966], [-4.427, -9.216, 21.966], [-3.215, -14.381, 21.966], [-8.364, -12.659, 21.966], [-7.152, -17.825, 21.966], [-5.789, -13.52, 21.966], [-4.577, -18.686, 21.966], [-9.726, -16.964, 21.966], [-8.514, -22.129, 21.966]]}, "structure_relaxed_by_DFT": {"cell_angstrom": [[-7.873, -6.887, 0.0], [2.424, -10.331, 0.0], [0.0, 0.0, 27.466]], "elements": ["Pt", "Pt", "Pt", "Pt", "Pt", "Pt", "Pt", "Si", "Si", "Si", "Si", "Si", "Si", "Si", "Pt", "Pt", "Pt", "Pt", "Pt", "Pt", "Pt", "Pt", "Pt", "Pt", "Pt", "Pt", "Pt", "Pt", "Si", "Si", "Si", "Si", "Si", "Si", "Si", "Pt", "Pt", "Pt", "Pt", "Pt", "Pt", "Pt", "Pt", "Pt", "Pt", "Pt", "Pt", "Pt", "Pt", "Si", "Si", "Si", "Si", "Si", "Si", "Si", "Pt", "Pt", "Pt", "Pt", "Pt", "Pt", "Pt", "Cu", "Cu", "Cu", "Cu", "Cu", "Cu", "Cu", "Cu", "Cu", "Cu", "Cu", "Cu", "Au", "Au", "Au", "Au", "Cu", "Cu", "Cu", "Cu", "Cu", "Cu", "Cu", "Cu", "Cu", "Cu", "Cu", "Cu", "Au", "Au", "Au", "Au", "Cu", "Cu", "Cu", "Cu", "Cu", "Cu", "Cu", "Cu", "Cu", "Cu", "Cu", "Cu", "Au", "Au", "Au", "Au", "Cu", "Cu", "Cu", "Cu", "Cu", "Cu", "Cu", "Cu", "Cu", "Cu", "Cu", "Cu", "Au", "Au", "Au", "Au"], "positions_angstrom": [[-4.211, -11.161, 5.5], [-2.308, -7.718, 5.5], [-6.375, -7.718, 5.5], [-0.405, -4.274, 5.5], [-4.472, -4.274, 5.5], [-0.144, -11.161, 5.5], [1.759, -7.718, 5.5], [-6.214, -12.301, 6.004], [-4.311, -8.858, 6.004], [-0.505, -1.97, 6.004], [-2.408, -5.414, 6.004], [-4.051, -15.745, 6.004], [-2.147, -12.301, 6.004], [-0.244, -8.858, 6.004], [-4.113, -13.462, 6.941], [-2.21, -10.019, 6.941], [-6.277, -10.019, 6.941], [-0.307, -6.575, 6.941], [-4.374, -6.575, 6.941], [-2.471, -3.131, 6.941], [1.857, -10.019, 6.941], [-6.147, -12.338, 8.523], [-4.243, -8.895, 8.523], [-0.437, -2.007, 8.523], [-2.34, -5.451, 8.523], [-3.983, -15.782, 8.523], [-2.08, -12.338, 8.523], [-0.176, -8.895, 8.523], [-4.067, -13.487, 9.353], [-2.164, -10.043, 9.353], [-6.231, -10.043, 9.353], [-0.26, -6.599, 9.353], [-4.328, -6.599, 9.353], [-2.424, -3.156, 9.353], [1.903, -10.043, 9.353], [-4.165, -11.189, 10.182], [-2.253, -7.754, 10.182], [-6.323, -7.744, 10.179], [-0.353, -4.302, 10.2], [-4.427, -4.3, 10.176], [-0.092, -11.19, 10.187], [1.824, -7.75, 10.168], [-4.048, -13.504, 11.767], [-2.147, -10.092, 11.776], [-6.196, -10.028, 11.776], [-0.187, -6.655, 11.751], [-4.303, -6.606, 11.753], [-2.437, -3.183, 11.77], [1.939, -10.05, 11.763], [-4.128, -11.18, 12.729], [-2.161, -7.817, 12.68], [-6.284, -7.763, 12.734], [-0.292, -4.322, 12.732], [-4.363, -4.34, 12.737], [-0.09, -11.248, 12.723], [-6.006, -14.666, 12.732], [-6.123, -12.313, 13.304], [-4.192, -8.852, 13.357], [-0.464, -2.029, 13.275], [-2.237, -5.531, 13.242], [-3.936, -15.806, 13.36], [-2.107, -12.386, 13.409], [-0.118, -8.965, 13.353], [-6.36, -11.023, 15.51], [-5.034, -16.205, 15.598], [-10.36, -14.45, 15.18], [-8.859, -19.582, 15.634], [-3.92, -11.853, 15.274], [-2.566, -17.047, 15.3], [-7.917, -15.14, 15.705], [-6.519, -20.488, 15.44], [-4.449, -9.459, 15.713], [-3.11, -14.341, 15.324], [-8.331, -12.698, 15.261], [-7.111, -17.802, 15.228], [-5.752, -13.733, 15.524], [-4.485, -18.76, 15.497], [-9.741, -17.051, 15.376], [-8.548, -22.174, 15.641], [-7.251, -13.808, 17.66], [-6.144, -19.0, 17.509], [-3.312, -10.416, 17.626], [-2.225, -15.549, 17.606], [-4.71, -14.698, 17.634], [-5.97, -9.517, 17.664], [-8.666, -18.098, 17.598], [-9.77, -13.07, 17.517], [-5.306, -12.092, 17.552], [-4.11, -17.331, 17.639], [-9.325, -15.604, 17.612], [-8.049, -20.752, 17.685], [-6.689, -16.432, 17.572], [-7.917, -11.264, 17.577], [-2.765, -12.961, 17.533], [-3.952, -7.761, 17.546], [-4.273, -13.234, 19.707], [-3.06, -18.399, 19.707], [-8.209, -16.677, 19.707], [-6.997, -21.842, 19.707], [-6.847, -12.373, 19.707], [-5.635, -17.538, 19.707], [-10.784, -15.816, 19.707], [-9.572, -20.982, 19.707], [-6.241, -14.955, 19.707], [-5.029, -20.121, 19.707], [-10.178, -18.399, 19.707], [-8.966, -23.564, 19.707], [-4.879, -10.651, 19.707], [-3.666, -15.816, 19.707], [-8.815, -14.094, 19.707], [-7.603, -19.26, 19.707], [-6.393, -10.938, 21.852], [-5.181, -16.103, 21.852], [-10.33, -14.381, 21.852], [-9.118, -19.547, 21.852], [-3.818, -11.799, 21.852], [-2.606, -16.964, 21.852], [-7.755, -15.242, 21.852], [-6.543, -20.408, 21.852], [-4.424, -9.216, 21.852], [-3.212, -14.381, 21.852], [-8.361, -12.66, 21.852], [-7.149, -17.825, 21.852], [-5.787, -13.52, 21.852], [-4.575, -18.686, 21.852], [-9.724, -16.964, 21.852], [-8.512, -22.13, 21.852]]}, "notes_on_the_results": {"warnings": ["The ceramic's top, from which the height is taken, is at its highest Pt, and 0.20 Å above the bare face's. Of the atoms in its outer 1 Å, 5 of 7 Pt have risen by 0.10 to 0.20 Å. The rest have kept their heights within 0.1 Å."]}, "run_times": ["search of a film's placings with PET-MAD (127 atoms): 64 s on 16 vCPUs (AMD EPYC).", "r²SCAN+rVV10 relaxation of a slab, 5 runs (63 to 127 atoms): 32 to 1,096 s each on 16 vCPUs (AMD EPYC, Intel Xeon)."]}